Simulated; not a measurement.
{"formula": "Ni3Zn4", "space_group": "R-3m", "property": "plasma frequency and Fermi velocity", "method": {"name": "r²SCAN", "program": "The DFT code and BoltzTraP2 26.3.1", "known_error": "In our tests on 28 metals, its plasma frequencies missed the measured ones by 13% in the median and were mostly too high, most of all in the magnets Fe and FeSn, at 1.7 and 2.6 times the measured."}, "notes": ["BoltzTraP2 interpolated the bands from 264 irreducible k-points. The sums over the Fermi surface are at 300 K, without spin–orbit coupling. The plasma frequency is Drude's, unscreened. All electrons are taken to have one mean free path λ, which isn't calculated. Correlations that make electrons heavier are left out."], "caution": "The crystal's structure or ground state is in some doubt; see the notes after the results.", "structure": {"cell": {"a": 4.028, "c": 18.995}, "sites": [["Ni", "3a", 0, 0, 0], ["Ni", "6c", 0, 0, 0.2579], ["Zn", "6c", 0, 0, 0.1301], ["Zn", "6c", 0, 0, 0.3859]], "relaxed_in": "r²SCAN", "starting_structure": "a calculated one from the Alexandria database"}, "values": {"plasma_frequency_eV": 5.82, "rms_fermi_velocity_1e5_m_per_s": 5.5, "resistivity_times_mean_free_path_1e-16_ohm_m2": 8.58, "lowest_plasma_frequency_eV": 5.49, "highest_plasma_frequency_eV": 5.98, "resistivity_times_mean_free_path_along_best_axis_1e-16_ohm_m2": 8.04, "resistivity_times_mean_free_path_along_worst_axis_1e-16_ohm_m2": 9.9}, "ground_state": {"method": "r²SCAN", "program": "dft", "energy_above_hull_meV_per_atom": 85, "magnetic_order": "none"}, "notes_on_the_results": {"notes": ["The plasma frequency is 5.98 eV in the ab plane and 5.49 along c, with a root mean square of 5.82. On their own k-mesh, these sums have 0.54 states per eV and atom at the Fermi level.", "The resistivity times λ is 8.04 × 10⁻¹⁶ Ω m² in the ab plane and 9.90 along c, with a harmonic mean of 8.58.", "The remaining notes are on the crystal's structure and ground state.", "Another structure of this formula, one from OQMD in space group P6_3/m, lies 19 meV per atom below the crystal."]}, "run_times": {"this_property": ["r²SCAN single point with band energies, 2 runs (7 atoms, 500 k-points): 7 s (bands at 98 k-points) and 9 s (bands at 264 k-points) on 4 vCPUs (AMD EPYC).", "r²SCAN single point with band energies (7 atoms, 500 k-points, bands at 320 k-points): 13 s on 16 vCPUs (Intel Xeon).", "BoltzTraP2, band interpolation and Boltzmann transport, 2 runs (7 atoms, 4 bands): 10 s (98 irreducible k-points) and 11 s (264 irreducible k-points) on 4 vCPUs (Intel Xeon).", "Together these used 5.9 vCPU-minutes."]}}